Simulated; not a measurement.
{"formula": "TlCaMnCl6", "space_group": "P-3", "property": "altermagnetism and spin splitting", "method": {"name": "r²SCAN+U+rVV10 (U = 1.7 eV on Mn)", "program": "dft", "known_error": "Its classing of a given order agreed with a second analysis for all 137 antiferromagnets in our tests, so it is as sure as the calculated order and structure."}, "notes": ["These values belong to the calculated collinear order, which may well not be the real one, and another order would have others.", "The values leave out spin–orbit coupling.", "The remaining notes are on the crystal's structure and ground state.", "In our tests on five chlorides and bromides, the gap in r²SCAN with a U was up to 1.5 eV too narrow.", "r²SCAN+U+rVV10 can choose the wrong magnetic order, or give one to a crystal that really has none."], "caution": "The crystal's structure or ground state is in some doubt; see the notes after the results.", "values": {"is_altermagnet": false, "largest_spin_moment_within_a_sphere_μB": 4.37}, "structure": {"cell": {"a": 6.766, "c": 12.338}, "sites": [["Tl", "1a", 0, 0, 0], ["Tl", "1b", 0, 0, 0.5], ["Ca", "2d", "1/3", "2/3", 0.2265], ["Mn", "2d", "1/3", "2/3", 0.7489], ["Cl", "6g", 0.0087, 0.3783, 0.6509], ["Cl", "6g", 0.0337, 0.6888, 0.8848]], "relaxed_in": "r²SCAN+U+rVV10 (U = 1.7 eV on Mn)", "starting_structure": "a calculated one from the Alexandria database"}, "ground_state": {"method": "r²SCAN+U+rVV10", "program": "dft", "energy_above_hull_meV_per_atom": 58, "magnetic_order": "antiferromagnetic"}, "notes_on_the_results": {"notes": ["In the calculated order, spins are parallel out to 6.77 Å, and opposed in all of the Mn–Mn pairs at 7.28 Å and in all at 7.32 Å. The real crystal's pattern can be another.", "It isn't an altermagnet, since an inversion takes one spin's atoms to the other's, which makes the two spins' bands the same at every k-point. None of the orders that were searched is one.", "The remaining notes are on the crystal's structure and ground state.", "The crystal's relaxation began in space group P-31c with 18 atoms in the primitive cell, and didn't keep that symmetry.", "Against the structure on which the magnetic orders were first compared, the lowest one's relaxation strains the crystal by up to 1.9% and shifts atoms by up to 0.29 Å."]}}